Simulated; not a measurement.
{"fragment": "Mo(NH)(OH)", "formula": "MoH2NO", "face": "β-Mo₂N(001)", "about": "Part of a network of reactions for the thermal atomic layer deposition of Mo2N on itself. The slab was cut from the crystal at rev-vdW-DF2's lattice (a = 4.244, c = 7.987 Å), and is 10.3 Å thick, with its lowest 67% of atoms held and Mo and N outermost. In rev-vdW-DF2 it had the lowest surface energy of 12 endings with the film's own formula, of 8 low-index faces that aren't polar, each in its smallest cell. In rev-vdW-DF2's tests of this slab with Cl, CO and an adatom, a finer k-mesh than the energies' moved an energy of adsorption by up to 0.03 eV (1.3%), a wider cell (where the site was the same) by 0.01 eV (0.4%), and more held layers by 0.01 eV (0.6%), where the percentages are of those energies' mean size. In rev-vdW-DF2 3.5% of the bulk crystal's phonon modes are imaginary, down to 125i cm⁻¹, so it may distort, though this slab didn't. By that functional's static energies this ending would take up more N wherever the film is stable, so a lone fragment here binds to a face that would probably be partly covered. Vibrations are taken on a rigid slab, so by the reduced mass the stretch of a bond to one of its N, other than H's, can be a quarter or more too low. The film is taken to be this form of the crystal, though it may grow in another, or be amorphous.", "method": "Plane-wave PAW DFT. rev-vdW-DF2 made the structures and vibrations, from starts that learned potentials proposed, and r²SCAN+rVV10, optB88-vdW and RPBE are single points on those structures. optB88-vdW is close kin to rev-vdW-DF2, so their agreement shows little, and RPBE has no dispersion, so it binds large fragments too weakly. A star marks what is adsorbed. Each fragment is alone in its cell on a clean face, where a film that grows is crowded and rough. Energies are electronic, with no zero-point energy unless they say so. The slab is Mo72N36, with its lowest 72 atoms held, in a cell of 1.08 nm² by 27.5 Å, with a dipole correction. Its k-mesh is 2×2 shifted for structures and 3×3 shifted for energies, which are extrapolated from a Gaussian smearing of 0.2 eV. Each energy had a search for lower electronic states. rev-vdW-DF2's also tested for a magnet, and the other methods have spin only where it found one. Free molecules and solids were relaxed in rev-vdW-DF2 too, in cells and meshes of their own, and each method has one cutoff for them and the slab. Atoms count as bonded within 1.22 times the sum of their covalent radii plus 0.1 Å, and hollows of different stacking aren't told apart. Wavenumbers are with the slab held still, so by the reduced mass the stretch of a bond to one of its atoms is too low, by up to about half where that atom is much the lighter.", "search": "The learned potential PET-MAD relaxed 112 starts, which were made by docking it at random sites. It then tried 64 changes to the lowest. Another learned potential relaxed 144 more starts. DFT relaxed 4 of the proposed structures.", "known_errors": ["Against 9 binding energies of H, O and small molecules on Ru, Rh and Ir, derived from measurements, the mean absolute error was 0.33 eV (29% of the mean size) in rev-vdW-DF2, 0.49 (43%) in r²SCAN+rVV10, 0.33 (29%) in optB88-vdW and 0.29 (25%) in RPBE. In rev-vdW-DF2, all of them were too strong. RPBE's error is mostly that of NH₃ and two alkanes, which it binds too weakly or not at all. In rev-vdW-DF2, 7 differences between them of over 0.2 eV (0.61 on average) were 25% off, and 100% had the right sign. So rev-vdW-DF2 missed our pass mark (0.2 eV and 25%, with differences under 50% off and 85% right in sign). Trends between faces are barely tested. No measured case had a halogen, a precursor or a large ligand, or was on Mo or a compound.", "In all 26 whole reactions that were checked against tabulated enthalpies (of metal halides, carbonyls and RuO₄), all four methods put the way from the gaseous precursor to the film too far uphill, by a mean 1.6 to 1.9 eV a molecule (47% to 57% of the mean size). Their spread doesn't show this error, and how it's shared among the steps is unknown.", "A random 75 early fragments were searched again, about three times as hard and from another seed. In rev-vdW-DF2 that found a state over 0.1 eV lower (3% of a mean formation energy) in 6 of them, by at most 0.8 eV. The larger ones among them had had about 50 to 65 starts on PET-MAD, where later ones have 112."], "first_starts_that_became_something_else_on_PET-MAD": {"Mo(OH)* + NH*": 1, "MoH(OH)N*": 1}, "formation_energy_eV": {"reaction": "Mo(solid) + NH3(g) + H2O(g) → Mo(NH)(OH)* + 1.5 H2(g)", "rev-vdW-DF2": -1.28, "r²SCAN+rVV10": -1.32, "optB88-vdW": -1.44, "RPBE": -0.34, "range": "1.10 eV, 100% of their mean size (0.16 eV without RPBE)", "signs": "agree"}, "in_rev-vdW-DF2": {"bonded": "Mo to 4 Mo; N to 1 Mo; O to 1 Mo", "bonds_to_the_slab_Å": {"Mo1–Mo(s)": [2.61, 2.69, 2.77, 2.83], "N2–Mo(s)": [2.07], "O4–Mo(s)": [2.16]}, "own_bonds_Å": {"Mo1–N2": 1.87, "N2–H3": 1.02, "Mo1–O4": 2.02, "O4–H5": 0.97}, "bader_charge_e": -0.6, "bader_charges_e": {"Mo1": 0.8, "N2": -1.18, "H3": 0.38, "O4": -1.16, "H5": 0.56}, "work_function_eV": {"clean": 4.15, "with_it": 3.73}, "d_band_centre_of_the_bonded_atoms_when_clean_eV": -0.3, "largest_move_of_a_slab_atom_Å": 0.15, "wavenumbers_cm-1": "105 132 182 196 219 322 411 412 495 552 659 665 741 3424 3639", "poses_and_their_eV_above_it_on_the_structures_mesh": [["Mo to 4 Mo; N to 1 Mo; O to 1 Mo", 0.0], ["Mo to 4 Mo; N to 1 Mo; O to 1 Mo", 0.16], ["Mo to 4 Mo and 1 N; N to 2 Mo", 0.48], ["Mo to 4 Mo; N to 2 Mo", 0.54]], "structure_Å": "Mo1 0.00 0.00 1.54; N2 1.35 1.26 1.81; H3 2.00 1.64 2.50; O4 -1.38 -1.44 1.87; H5 -1.19 -2.29 2.29; Mo(s) -1.49 -1.55 -0.29; Mo(s) 1.53 1.45 -0.25; Mo(s) -1.37 1.37 -0.21; Mo(s) 1.42 -1.45 -0.22"}, "run_times": ["a search for a fragment's poses with the learned potential PET-MAD (113 atoms): 499 s on 16 vCPUs (AMD EPYC).", "relaxations with a learned potential, and not DFT (113 atoms): 24 s on one shared H100.", "rev-vdW-DF2 relaxation of a slab, 5 runs (108 to 113 atoms): 56 to 356 s each on 16 vCPUs (AMD EPYC, Intel Xeon).", "rev-vdW-DF2 single point on a slab, with a search for lower electronic states, 3 runs (108 to 113 atoms): 31 to 1,487 s each on 16 vCPUs (AMD EPYC, Intel Xeon).", "r²SCAN+rVV10 single point on a slab, with a search for lower electronic states, 2 runs (108 to 113 atoms): 227 to 287 s each on 16 vCPUs (AMD EPYC, Intel Xeon).", "optB88-vdW single point on a slab, with a search for lower electronic states, 2 runs (108 to 113 atoms): 95 to 123 s each on 16 vCPUs (AMD EPYC, Intel Xeon).", "RPBE single point on a slab, with a search for lower electronic states, 2 runs (108 to 113 atoms): 111 to 122 s each on 16 vCPUs (Intel Xeon).", "rev-vdW-DF2 force constants of an adsorbate by finite differences in the DFT code (113 atoms): 581 s on 16 vCPUs (AMD EPYC)."]}